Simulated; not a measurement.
{"formula": "Y2AgGa2", "space_group": "C2/m", "property": "plasma frequency and Fermi velocity", "method": {"name": "r²SCAN", "program": "The DFT code and BoltzTraP2 26.3.1", "known_error": "In our tests on 28 metals, its plasma frequencies missed the measured ones by 13% in the median and were mostly too high, most of all in the magnets Fe and FeSn, at 1.7 and 2.6 times the measured."}, "notes": ["BoltzTraP2 interpolated the bands from 257 irreducible k-points. The sums over the Fermi surface are at 300 K, without spin–orbit coupling. The plasma frequency is Drude's, unscreened. All electrons are taken to have one mean free path λ, which isn't calculated. Correlations that make electrons heavier are left out."], "structure": {"cell": {"a": 10.744, "b": 4.417, "c": 10.555, "beta": 117.71}, "sites": [["Y", "4i", 0.014, 0, 0.3296], ["Y", "4i", 0.1834, 0, 0.1046], ["Ag", "4i", 0.2749, 0, 0.6523], ["Ga", "4i", 0.3668, 0, 0.4332], ["Ga", "4i", 0.4731, 0, 0.1096]], "relaxed_in": "r²SCAN", "starting_structure": "a calculated one from the Alexandria database"}, "values": {"plasma_frequency_eV": 2.69, "rms_fermi_velocity_1e5_m_per_s": 3.71, "resistivity_times_mean_free_path_1e-16_ohm_m2": 27.2, "lowest_plasma_frequency_eV": 1.95, "highest_plasma_frequency_eV": 3.23, "resistivity_times_mean_free_path_along_best_axis_1e-16_ohm_m2": 20.3, "resistivity_times_mean_free_path_along_worst_axis_1e-16_ohm_m2": 46.9}, "ground_state": {"method": "r²SCAN", "program": "dft", "energy_above_hull_meV_per_atom": 25, "magnetic_order": "none"}, "notes_on_the_results": {"notes": ["The plasma frequency is 3.23 eV along b, 2.75 at 8° from [10−1] and 1.95 at 9° from [101], with a root mean square of 2.69. On their own k-mesh, these sums have 0.45 states per eV and atom at the Fermi level.", "The resistivity times λ is 20.3 × 10⁻¹⁶ Ω m² along b, 25.1 at 11° from [10−1] and 46.9 at 12° from [101], with a harmonic mean of 27.2."]}, "run_times": {"this_property": ["r²SCAN single point with band energies, 3 runs (10 atoms, 240 k-points): from 12 s (bands at 128 k-points) to 28 s (bands at 320 k-points) on 16 vCPUs (AMD EPYC), summing to 54 s.", "BoltzTraP2, band interpolation and Boltzmann transport, 2 runs (10 atoms, 7 bands): 2 s (128 irreducible k-points) and 3 s (257 irreducible k-points) on 4 vCPUs (Intel Xeon).", "Together these used 15 vCPU-minutes."]}}